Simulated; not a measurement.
{"formula": "In2WO6", "space_group": "P4_2/mnm", "property": "Seebeck coefficient against doping and temperature", "of": {"carriers": "electrons"}, "method": {"name": "Boltzmann equation at a constant relaxation time, on HSE06's bands with spin–orbit coupling, as our own script fitted them to its levels and r²SCAN's", "program": "The DFT code and BoltzTraP2 26.3.1", "known_error": "In our only tests with gaps over 1 eV in r²SCAN, on three oxides and TiCoSb, whose gaps reach 2.2 eV, it fell short of all 14 measured coefficients, typically by a third. Our checks add no k-points between the lines that a note describes, so a value can occasionally be off by several times what they show, above all where many bands cross near an edge, as in a supercell."}, "notes": ["Each mass is that of one parabolic band with as many electrons and the same conductivity or Seebeck coefficient.", "The values without an axis are for grains of all orientations side by side.", "While one sign of carrier conducts, the coefficient depends on how the relaxation time changes with energy, and not on its length. The second set of values has scattering in proportion to the density of states, which in doped crystals missed measurements by more, nearly always falling short, and sometimes had the wrong sign.", "The highest power factor is sought among the dopings of 10¹⁷ to 10²¹ per cm³ that give the coefficient the carriers' own sign, and leave the Fermi level within 0.5 eV of the gap.", "Doping only moves the Fermi level in the static crystal's bands, which is crude at 10²¹ per cm³. Phonon drag and polarons are left out, and whether the crystal can be so doped or so heated isn't calculated.", "The remaining notes are on the crystal's structure and ground state.", "The gap in r²SCAN is typically 20 to 30% too narrow, by our tests."], "values": {"net_doping_per_cm3": [1e+18, 1e+19, 1e+20, 1e+21], "seebeck_coefficient_microvolt_per_K": {"300 K": [-443, -250, -92, -25], "600 K": [-537, -340, -160, -51], "900 K": [-595, -398, -210, -76]}, "seebeck_coefficient_with_scattering_by_density_of_states_microvolt_per_K": {"300 K": [-393, -202, -56, 2], "600 K": [-481, -285, -108, 3], "900 K": [-532, -335, -148, -5]}, "seebeck_coefficient_by_axis_microvolt_per_K": {"a": {"300 K": [-440, -247, -89, -20], "600 K": [-532, -335, -154, -44], "900 K": [-588, -390, -202, -70]}, "c": {"300 K": [-444, -252, -94, -27], "600 K": [-540, -344, -163, -55], "900 K": [-600, -403, -215, -80]}}, "conductivity_over_relaxation_time_1e18_per_ohm_m_s": {"300 K": [0.044, 0.44, 4.1, 29], "600 K": [0.041, 0.41, 3.9, 27], "900 K": [0.038, 0.38, 3.6, 25]}, "conductivity_over_relaxation_time_by_axis_1e18_per_ohm_m_s": {"a": {"300 K": [0.029, 0.29, 2.6, 16], "600 K": [0.026, 0.26, 2.4, 15], "900 K": [0.023, 0.23, 2.2, 14]}, "c": {"300 K": [0.075, 0.74, 7.1, 54], "600 K": [0.071, 0.71, 6.8, 52], "900 K": [0.066, 0.66, 6.4, 48]}}, "fermi_level_above_the_conduction_band_bottom_eV": {"300 K": [-0.07, 0.0, 0.11, 0.42], "600 K": [-0.19, -0.07, 0.08, 0.4], "900 K": [-0.34, -0.16, 0.04, 0.37]}, "conductivity_mass_in_electron_masses": {"300 K": [0.63, 0.64, 0.68, 0.99], "600 K": [0.68, 0.69, 0.72, 1.0], "900 K": [0.75, 0.75, 0.78, 1.1]}, "seebeck_mass_in_electron_masses": {"300 K": [0.67, 0.68, 0.7, 0.82], "600 K": [0.7, 0.7, 0.72, 0.87], "900 K": [0.73, 0.73, 0.75, 0.88]}, "highest_power_factor_over_relaxation_time_1e10_W_per_m_K2_s": {"300 K": 3.7, "600 K": 10, "900 K": 18}, "doping_at_that_power_factor_per_cm3": {"300 K": 5e+19, "600 K": 1e+20, "900 K": 3e+20}, "seebeck_coefficient_at_that_power_factor_microvolt_per_K": {"300 K": -131, "600 K": -137, "900 K": -138}, "gap_of_these_bands_eV": 3.06}, "structure": {"cell": {"a": 4.817, "c": 9.561}, "sites": [["In", "4e", 0, 0, 0.3355], ["W", "2a", 0, 0, 0], ["O", "4f", 0.2829, 0.2829, 0], ["O", "8j", 0.3117, 0.3117, 0.3504]], "relaxed_in": "r²SCAN", "starting_structure": "a calculated one from the Alexandria database"}, "ground_state": {"method": "r²SCAN", "program": "dft", "energy_above_hull_meV_per_atom": 23, "magnetic_order": "none"}, "notes_on_the_results": {"notes": ["The bands are r²SCAN's, corrected by a fit to HSE06's own levels at 36 k-points. Near the edges the fit misses a point that is left out of it by about 4 meV, on average.", "The bands have a gap of 3.06 eV, against a gap of 2.03 eV in r²SCAN with spin–orbit coupling.", "Within 0.3 eV of their bottom, the conduction bands have minima at Γ (one valley).", "The sums count the calculated bands' states within 1.2 eV of the band edges, with BoltzTraP2's limit on the Fermi function's argument (fd._FD_XMAX) set to 60. For the second set, our script finds the mean squared velocity at each energy in bins of 0.005 meV, on up to eight randomly shifted k-meshes.", "BoltzTraP2 interpolated the bands from 239 k-points that symmetry leaves distinct, and misses further points near the edges by about 1 meV. The crystal's lattice planes lie up to 9.6 Å apart, so each k-point near a band edge was put on a line of 12 across the zone, at right angles to those planes. As a check, the sums were repeated with lines of half as many, and with a Fourier series that is smoother from one line to the next, each time with other random shifts. That changes the given tables of Seebeck coefficients and conductivities by 5% or less, with a coefficient's size taken as at least 86 μV/K and at most 500.", "The remaining notes are on the crystal's structure and ground state.", "The crystal lies 23 meV per atom above another structure of this formula, one built by analogy with a form of Fe₂WO₆, in space group Pbcn."]}, "run_times": {"this_property": ["r²SCAN+SOC single point with band energies, 5 runs (18 atoms, 75 k-points): from 10 s (bands at 3 k-points) to 22 s (bands at 49 k-points) on 16 vCPUs (AMD EPYC), summing to 76 s.", "Gaussian-process model of a hybrid's correction to the bands, 3 runs: 1 to 2 s each on 4 vCPUs (AMD EPYC), summing to 4 s.", "HSE06+SOC single point with band energies, 2 runs (18 atoms, 18 k-points, light settings): 77 s (bands at 12 k-points) and 1.7 min (bands at 18 k-points) on 16 vCPUs (AMD EPYC).", "r²SCAN+SOC single point with band energies, 2 runs (18 atoms, 75 k-points): 57 s (bands at 83 k-points) and 87 s (bands at 84 k-points) on 16 vCPUs (Intel Xeon).", "BoltzTraP2, band interpolation and Boltzmann transport, 3 runs (18 atoms, 12 bands): from 17 s (239 irreducible k-points) to 25 s (165 irreducible k-points) on 4 vCPUs (AMD EPYC), summing to 60 s.", "BoltzTraP2, band interpolation and search for valleys (18 atoms, 12 bands, 78 irreducible k-points): 3 s on 4 vCPUs (AMD EPYC).", "Together these used 1.9 vCPU-hours."]}}